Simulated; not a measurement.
{"material": "NiAl(110) on Nb₂C(01−12) (anti-CdI₂ structure)", "family": "metal films on conducting carbides and nitrides", "design": {"metal": "NiAl(110)", "substrate": "Nb2C(01-12)"}, "interface": "NiAl(110) on Nb₂C(01−12) (anti-CdI₂ structure)", "metal_structure": "caesium chloride", "model": "A clean film on a clean face, at 0 K. It is strained to a common cell with at least six of its atoms to a layer, and never to a smaller one or a multiple of that, even where the two lattices match, so it usually meets the face at many different sites. The work of adhesion is the work to part them, or twice the metal's surface energy if that is less. The contact angle follows from it by the Young–Dupré equation.", "method": "r²SCAN+rVV10 with PAW at 450 eV, in the DFT code. The learned potential PET-MAD searched for the face's reconstruction and the film's placing, and DFT relaxed the lowest that it found, with the ceramic's lower half held and the film's outer layers rigid. There is no dipole correction. Each material's crystal and surface energy, and an insulator's band edges, were calculated once beforehand, and aren't among this design's timed runs.", "check_against_measurements": {"summary": "The work of adhesion was compared with published wetting, mostly read at second hand (Samsonov 1980, Xiao 1996, Nicholas 1998, Frage 2002, and others). Nearly all is of liquid drops, whose works were divided by 0.78, the median ratio of the liquids' measured tensions to the calculated surface energies. Only six pairs on these crystals were scored, too few for a verdict. Changes between Ag, Cu, Co and Ni on TiN were 0.89 J/m² off, against 1.68 for predicting none. The one change of substrate was 2.7 J/m² off, against a single doubtful angle for Co on ZrN, so the least change is supported only for a change of metal. On TiN and TiC, Ag, Cu, Co and Sn came out 0.5 to 1.2 J/m² too high. Pairs that reacted in the laboratory or were disputed were left out, though some are allowed here, such as Co on TiC. The angle was not scored, and the height is unchecked. Those six are all on the rock salt structure. Two that were found later, Cu on Mo₂C and Ag on Ti₂SnC, were missed by 0.1 and 0.2 J/m². The second was calculated to wet fully, so its value is just twice silver's surface energy. The other structures are unchecked, as are films of Sb, Bi and compounds.", "properties": {"work of adhesion": {"bar": "missed, with an error in a change of 1.30 J/m² where at most 0.45 was allowed, on 4 independent changes where 8 were needed", "least_change_taken_as_resolved": "1.5 J/m²"}}}, "warnings": ["The film is perfectly ordered, and none of its elements is let gather at a face. Its contact angle is only formal."], "caution": "Some of these results are doubtful; see the notes after them.", "work_of_adhesion_J_per_m2": 3.1, "work_to_part_J_per_m2": 3.1, "work_to_part_before_sides_relax_J_per_m2": 4.22, "work_to_part_by_PET_MAD_J_per_m2": 2.39, "given_back_as_sides_relax_J_per_m2": {"film": 0.99, "ceramic": 0.14}, "contact_angle_degrees": 57, "metal_surface_energy_J_per_m2": 2.0, "ceramic_surface_energy_mean_of_both_faces_J_per_m2": 2.98, "first_layer_above_highest_ceramic_atom_angstrom": 1.87, "first_layer_to_nearest_ceramic_atom": {"Al–Nb": {"least_angstrom": 2.66, "mean_angstrom": 2.74, "film_atoms": 6, "film_atoms_near_the_least": 6, "near_means_within_angstrom": 0.35}, "Al–C": {"least_angstrom": 2.33, "mean_angstrom": 3.2, "film_atoms": 6, "film_atoms_near_the_least": 1, "near_means_within_angstrom": 0.35}, "Ni–Nb": {"least_angstrom": 2.38, "mean_angstrom": 2.64, "film_atoms": 6, "film_atoms_near_the_least": 4, "near_means_within_angstrom": 0.35}, "Ni–C": {"least_angstrom": 2.03, "mean_angstrom": 3.08, "film_atoms": 6, "film_atoms_near_the_least": 2, "near_means_within_angstrom": 0.35}}, "in_the_top_angstrom_of_a_cell_of_the_bare_face": "2 Nb and 1 C", "area_angstrom2": 69.0, "film_principal_strains": [0.019, -0.023], "angle_as_laid_between_film_shortest_in_plane_bond_and_face_shortest_repeat_degrees": 30.4, "k_mesh": [4, 3, 1], "crystals": ["Nb₂C is indexed in P-3m1, with a = 3.127 Å, c = 4.972 Å, as DFT relaxed it. It started from the Materials Project's entry mp-2318, which PET-MAD relaxed first.", "NiAl is indexed in Pm-3m, with a = 2.857 Å, as DFT relaxed it. It started from the Crystallography Open Database's entry 9008802, which PET-MAD relaxed first."], "structure_relaxed_by_PET_MAD": {"cell_angstrom": [[3.127, 7.352, 0.0], [-9.381, 0.0, 0.0], [0.0, 0.0, 26.966]], "elements": ["Nb", "Nb", "Nb", "C", "C", "C", "Nb", "Nb", "Nb", "Nb", "Nb", "Nb", "C", "C", "C", "Nb", "Nb", "Nb", "Nb", "Nb", "Nb", "C", "C", "C", "Nb", "Nb", "Nb", "Nb", "Nb", "Nb", "C", "C", "C", "Nb", "Nb", "Nb", "Nb", "Nb", "Nb", "C", "C", "C", "Nb", "Nb", "Nb", "Al", "Al", "Al", "Al", "Al", "Al", "Ni", "Ni", "Ni", "Ni", "Ni", "Ni", "Al", "Al", "Al", "Al", "Al", "Al", "Ni", "Ni", "Ni", "Ni", "Ni", "Ni", "Al", "Al", "Al", "Al", "Al", "Al", "Ni", "Ni", "Ni", "Ni", "Ni", "Ni", "Al", "Al", "Al", "Al", "Al", "Al", "Ni", "Ni", "Ni", "Ni", "Ni", "Ni"], "positions_angstrom": [[-4.689, 5.429, 5.5], [-1.562, 5.429, 5.5], [1.565, 5.429, 5.5], [-6.252, 3.944, 5.636], [-3.125, 3.944, 5.636], [0.002, 3.944, 5.636], [-4.688, 2.507, 6.082], [-1.561, 2.507, 6.082], [-7.815, 2.507, 6.082], [-6.253, 0.142, 7.195], [-3.126, 0.142, 7.195], [0.0, 0.142, 7.195], [-4.69, 5.982, 7.532], [-1.563, 5.982, 7.532], [1.564, 5.982, 7.532], [-6.254, 4.488, 7.851], [-3.127, 4.488, 7.851], [0.0, 4.488, 7.851], [-4.69, 2.136, 9.018], [-1.563, 2.136, 9.018], [-7.817, 2.136, 9.018], [-6.254, 0.628, 9.327], [-3.127, 0.628, 9.327], [-0.0, 0.628, 9.327], [-4.69, 6.47, 9.655], [-1.554, 6.473, 9.651], [1.559, 6.476, 9.643], [-6.249, 4.122, 10.809], [-3.111, 4.145, 10.828], [-0.007, 4.139, 10.86], [-4.683, 2.635, 11.138], [-1.564, 2.623, 11.149], [-7.817, 2.617, 11.111], [-6.243, 1.094, 11.458], [-3.135, 1.12, 11.497], [0.003, 1.101, 11.459], [-4.721, 6.187, 12.779], [-1.562, 6.102, 12.896], [1.537, 6.11, 12.71], [-6.271, 4.671, 12.981], [-3.122, 4.675, 12.957], [0.012, 4.626, 13.089], [-4.67, 3.225, 13.213], [-1.579, 3.088, 13.269], [-7.769, 3.102, 13.175], [-0.138, 8.206, 14.463], [1.284, 11.925, 15.531], [-2.874, 9.433, 15.348], [-4.297, 5.724, 15.436], [-5.525, 10.613, 15.604], [-7.027, 7.065, 15.274], [1.772, 9.42, 15.603], [0.279, 5.668, 15.095], [-0.635, 10.456, 15.566], [-2.21, 7.004, 15.385], [-3.343, 12.03, 15.056], [-4.928, 8.228, 15.394], [0.57, 10.022, 17.54], [-0.965, 6.385, 17.37], [-2.075, 11.27, 17.374], [-3.601, 7.593, 17.396], [-4.642, 12.514, 17.324], [-6.194, 8.77, 17.459], [1.087, 7.599, 17.423], [2.656, 11.291, 17.504], [-1.522, 8.801, 17.404], [0.025, 12.492, 17.485], [-4.12, 10.017, 17.496], [-5.699, 6.352, 17.359], [-0.216, 8.201, 19.446], [1.348, 11.877, 19.446], [-2.821, 9.426, 19.446], [-4.385, 5.751, 19.446], [-5.427, 10.652, 19.446], [-6.991, 6.976, 19.446], [1.869, 9.427, 19.446], [0.306, 5.751, 19.446], [-0.737, 10.652, 19.446], [-2.3, 6.976, 19.446], [-3.343, 11.877, 19.446], [-4.906, 8.201, 19.446], [0.566, 10.039, 21.466], [-0.997, 6.363, 21.466], [-2.04, 11.264, 21.466], [-3.603, 7.589, 21.466], [-4.645, 12.49, 21.466], [-6.209, 8.814, 21.466], [1.087, 7.588, 21.466], [2.651, 11.264, 21.466], [-1.518, 8.814, 21.466], [0.045, 12.49, 21.466], [-4.124, 10.039, 21.466], [-5.688, 6.363, 21.466]]}, "structure_relaxed_by_DFT": {"cell_angstrom": [[3.127, 7.352, 0.0], [-9.381, 0.0, 0.0], [0.0, 0.0, 26.966]], "elements": ["Nb", "Nb", "Nb", "C", "C", "C", "Nb", "Nb", "Nb", "Nb", "Nb", "Nb", "C", "C", "C", "Nb", "Nb", "Nb", "Nb", "Nb", "Nb", "C", "C", "C", "Nb", "Nb", "Nb", "Nb", "Nb", "Nb", "C", "C", "C", "Nb", "Nb", "Nb", "Nb", "Nb", "Nb", "C", "C", "C", "Nb", "Nb", "Nb", "Al", "Al", "Al", "Al", "Al", "Al", "Ni", "Ni", "Ni", "Ni", "Ni", "Ni", "Al", "Al", "Al", "Al", "Al", "Al", "Ni", "Ni", "Ni", "Ni", "Ni", "Ni", "Al", "Al", "Al", "Al", "Al", "Al", "Ni", "Ni", "Ni", "Ni", "Ni", "Ni", "Al", "Al", "Al", "Al", "Al", "Al", "Ni", "Ni", "Ni", "Ni", "Ni", "Ni"], "positions_angstrom": [[-4.689, 5.429, 5.5], [-1.562, 5.429, 5.5], [1.565, 5.429, 5.5], [-6.252, 3.944, 5.636], [-3.125, 3.944, 5.636], [0.002, 3.944, 5.636], [-4.688, 2.507, 6.082], [-1.561, 2.507, 6.082], [-7.815, 2.507, 6.082], [-6.253, 0.142, 7.195], [-3.126, 0.142, 7.195], [0.0, 0.142, 7.195], [-4.69, 5.982, 7.532], [-1.563, 5.982, 7.532], [1.564, 5.982, 7.532], [-6.254, 4.488, 7.851], [-3.127, 4.488, 7.851], [0.0, 4.488, 7.851], [-4.69, 2.136, 9.018], [-1.563, 2.136, 9.018], [-7.817, 2.136, 9.018], [-6.254, 0.628, 9.327], [-3.127, 0.628, 9.327], [0.0, 0.628, 9.327], [-4.686, 6.475, 9.65], [-1.575, 6.482, 9.64], [1.562, 6.483, 9.64], [-6.247, 4.171, 10.806], [-3.119, 4.122, 10.839], [-0.013, 4.166, 10.805], [-4.7, 2.651, 11.148], [-1.562, 2.629, 11.105], [-7.818, 2.664, 11.084], [-6.258, 1.138, 11.496], [-3.161, 1.112, 11.46], [0.001, 1.134, 11.441], [-4.645, 6.183, 12.698], [-1.591, 6.108, 12.706], [1.571, 6.209, 12.757], [-6.257, 4.72, 12.973], [-3.105, 4.612, 12.961], [-0.018, 4.708, 12.978], [-4.724, 3.252, 13.267], [-1.506, 3.059, 13.219], [-7.835, 3.233, 13.123], [-0.55, 8.045, 14.465], [0.604, 11.895, 15.215], [-3.427, 9.212, 15.181], [-4.922, 5.815, 15.389], [-5.939, 10.289, 15.468], [-7.492, 6.977, 15.385], [1.194, 9.363, 15.518], [-0.112, 5.317, 14.911], [-1.203, 10.317, 15.601], [-2.707, 6.934, 15.242], [-3.773, 11.838, 15.229], [-5.698, 8.13, 14.07], [0.053, 9.929, 17.484], [-1.475, 6.261, 17.202], [-2.601, 11.165, 17.322], [-4.134, 7.505, 17.297], [-5.187, 12.386, 17.229], [-6.721, 8.678, 17.377], [0.553, 7.516, 17.384], [2.11, 11.188, 17.302], [-2.055, 8.667, 17.317], [-0.477, 12.393, 17.358], [-4.635, 9.93, 17.44], [-6.227, 6.224, 17.39], [-0.749, 8.093, 19.356], [0.815, 11.769, 19.356], [-3.355, 9.318, 19.356], [-4.918, 5.642, 19.356], [-5.96, 10.544, 19.356], [-7.524, 6.868, 19.356], [1.336, 9.318, 19.356], [-0.228, 5.642, 19.356], [-1.27, 10.544, 19.356], [-2.833, 6.868, 19.356], [-3.876, 11.769, 19.356], [-5.439, 8.093, 19.356], [0.033, 9.931, 21.376], [-1.53, 6.255, 21.376], [-2.573, 11.156, 21.376], [-4.136, 7.48, 21.376], [-5.179, 12.382, 21.376], [-6.742, 8.706, 21.376], [0.554, 7.48, 21.376], [2.118, 11.156, 21.376], [-2.052, 8.706, 21.376], [-0.488, 12.382, 21.376], [-4.658, 9.931, 21.376], [-6.221, 6.255, 21.376]]}, "notes_on_the_results": {"warnings": ["The first layer has been pulled out of shape. For 1 of its 6 Ni, the nearest atom of the film's other layers is 3.51 Å away, against 2.48 Å as it was laid. Parting the film just behind that layer wasn't calculated."]}, "run_times": ["search of a film's placings with PET-MAD (93 atoms): 75 s on 16 vCPUs (AMD EPYC).", "r²SCAN+rVV10 relaxation of a slab, 5 runs (45 to 93 atoms): 50 to 1,275 s each on 16 vCPUs (AMD EPYC)."]}